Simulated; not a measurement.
{"formula": "IrPdZnIn", "space_group": "Pmmm", "property": "relaxed structure and formation energy", "method": {"name": "r²SCAN", "program": "our DFT code", "known_error": "On alloys and other crystals with few anions or none in our tests, it missed measured formation enthalpies by 0.05 eV per atom and volumes by 1.5% on average. Its competing phases and elements may have used any of our builds. Put on one zero, their energies agreed within 0.13 meV per atom in nine of ten, but about one magnetic run in fifty ended in another state."}, "notes": ["DFT took every step of the relaxation. No distortion of lower symmetry was looked for, except any that an order of spins or orbitals brings, so the crystal may be unstable against one.", "The values with spin–orbit coupling rest on a further run, with no atom moved. All the others leave it out. In our tests on six compounds, our DFT code and VASP differed by 0.01 eV per atom on average in the coupling's effect on the formation energy.", "The hull is built from a list of measured and predicted phases of these elements, in the same method. Most of those were relaxed by a learned potential and then loosely by DFT, which in a few left the potential's cell as it was.", "In our tests the cohesive energies of 22 transition metals missed by 0.4 eV per atom on average, and a compound carries its elements' errors in proportion.", "The states at the Fermi level are averaged over about 0.1 eV.", "Our list of phases has no other structure of this formula, so none was compared."], "caution": "Some of these results are doubtful; see the notes after them.", "structure": {"cell": {"a": 3.478, "b": 4.2, "c": 4.226}, "sites": [["Ir", "1a", 0, 0, 0], ["Pd", "1g", 0, 0.5, 0.5], ["Zn", "1f", 0.5, 0.5, 0], ["In", "1d", 0.5, 0, 0.5]], "relaxed_in": "r²SCAN", "before_relaxation": {"source": "a calculated one from the Alexandria database", "space_group": "Pmmm", "cell": {"a": 3.535, "b": 4.236, "c": 4.252}, "sites": [["Ir", "1a", 0, 0, 0], ["Pd", "1g", 0, 0.5, 0.5], ["Zn", "1f", 0.5, 0.5, 0], ["In", "1d", 0.5, 0, 0.5]]}}, "values": {"formation_energy_eV_per_atom": -0.354, "energy_above_hull_meV_per_atom": 66, "cohesive_energy_eV_per_atom": 4.13, "band_gap_eV": 0.0, "states_at_fermi_level_per_eV_per_atom": 0.26, "unenhanced_sommerfeld_coefficient_mJ_per_K2_per_mol_of_atoms": 0.61, "density_g_per_cm3": 12.88, "volume_Å3_per_atom": 15.43, "magnetic_order": "none", "formation_energy_with_spin_orbit_eV_per_atom": -0.343, "band_gap_with_spin_orbit_eV": 0.0, "states_at_fermi_level_with_spin_orbit_per_eV_per_atom": 0.26, "dimensions_of_bonding": 3, "is_polar": false, "nearest_neighbours_Å": {"Ir–Zn": 2.73, "Pd–In": 2.73}, "neighbours": {"Ir": "4 Zn at 2.73 Å, 4 In at 2.74 Å and 4 Pd at 2.98 Å [cuboctahedron]", "Pd": "4 In at 2.73 Å, 4 Zn at 2.74 Å and 4 Ir at 2.98 Å [cuboctahedron]", "Zn": "4 Ir at 2.73 Å, 4 Pd at 2.74 Å and 4 In at 2.98 Å [cuboctahedron]", "In": "4 Pd at 2.73 Å, 4 Ir at 2.74 Å and 4 Zn at 2.98 Å [cuboctahedron]"}, "shortest_distances_of_other_pairs_Å": {"Ir–Ir": 3.48, "Pd–Pd": 3.48, "Zn–Zn": 3.48, "In–In": 3.48}, "lowest_mixture_of_other_formulas": [{"formula": "IrPd2Zn3", "space_group": "Cmmm", "share_of_atoms": 0.417, "formation_energy_eV_per_atom": -0.497, "structure_is_from": "our own calculations"}, {"formula": "Pd2In3", "space_group": "P-3m1", "share_of_atoms": 0.278, "formation_energy_eV_per_atom": -0.556, "structure_is_from": "the Materials Project"}, {"formula": "Ir2ZnIn2", "space_group": "Immm", "share_of_atoms": 0.208, "formation_energy_eV_per_atom": -0.282, "structure_is_from": "Alexandria"}, {"formula": "Ir", "share_of_atoms": 0.097}], "energy_above_that_mixture_meV_per_atom": 66, "lower_form_from_a_second_start": {"space_group": "Pmmm", "cell": {"a": 3.095, "b": 4.451, "c": 4.488}, "sites": [["Ir", "1a", 0, 0, 0], ["Pd", "1g", 0, 0.5, 0.5], ["Zn", "1f", 0.5, 0.5, 0], ["In", "1d", 0.5, 0, 0.5]]}}, "notes_on_the_results": {"notes": ["Started from a learned potential's guess instead, DFT relaxes the crystal into another form, with space group Pmmm and 15.46 Å³ per atom, which is 11 meV per atom lower, and which the energy above the hull doesn't count.", "Neighbours in that form: Ir has 4 Zn at 2.71 Å, 4 In at 2.73 Å, 2 Ir at 3.10 Å and 4 Pd at 3.16 Å. Pd has 4 In at 2.71 Å, 4 Zn at 2.73 Å, 2 Pd at 3.10 Å and 4 Ir at 3.16 Å. Zn has 4 Ir at 2.71 Å, 4 Pd at 2.73 Å, 2 Zn at 3.10 Å and 4 In at 3.16 Å. In has 4 Pd at 2.71 Å, 4 Ir at 2.73 Å, 2 In at 3.10 Å and 4 Zn at 3.16 Å.", "The other values and the later notes are of the crystal, and not of that form.", "The formation energy is relative to fcc Ir, fcc Pd (ferromagnetic in r²SCAN, unlike the real metal; the moments lower that metal by about 10 meV per Pd atom), hcp Zn and tetragonal In.", "No lower state came from starting with parallel spins.", "Its electrons could fill whole bands, but these overlap the next by at least 1.78 eV."]}, "run_times": {"relaxation_and_ground_state": ["The learned potential PET-MAD, first guess at the structure, which DFT may not use (4 atoms): 14 s on 4 vCPUs (AMD EPYC).", "Our DFT code, r²SCAN single point, 8 runs (4 atoms): from 11 s (490 k-points, light settings) to 27 s (504 k-points, spin-polarised, light settings) on 4 vCPUs (Intel Xeon), summing to 2.1 min.", "Our DFT code, r²SCAN relaxation, 3 runs (4 atoms): from 14 s (240 k-points, 4 steps) to 30 s (588 k-points, 7 steps) on 4 vCPUs (Intel Xeon), summing to 70 s.", "Our DFT code, r²SCAN relaxation, 2 runs (4 atoms, 3,388 k-points, 5 steps): 21 to 24 s each on 16 vCPUs (Intel Xeon).", "Our DFT code, r²SCAN single point with band energies (4 atoms, 686 k-points, bands at 534 k-points): 22 s on 4 vCPUs (Intel Xeon).", "Our DFT code, r²SCAN single point with density of states (4 atoms, 2,662 k-points): 43 s on 4 vCPUs (Intel Xeon).", "Our DFT code, r²SCAN+SOC single point with density of states (4 atoms, 2,662 k-points): 56 s on 16 vCPUs (Intel Xeon).", "Together these used 45 vCPU-minutes."]}}